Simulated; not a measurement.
{"property": "formation energy and charge levels of a defect in a 2D semiconductor or insulator", "host": "monolayer h-BN (honeycomb)", "formula": "BN", "defect": "the atoms of CH₃ on a site of N", "symbol": "CH₃_N", "series": ["Groups on a site of N, in monolayer h-BN, with what is put in changing", "Monolayers with CH₃ on the site of an anion, with the host changing"], "method": "Plane-wave PAW DFT in our DFT code, on a free-standing monolayer that repeats only in its plane, with no symmetry and no vibrations. r²SCAN+rVV10 made 92 rough relaxations in a cell of 50 sites at one k-point, from different sites, remade bonds, random moves and net spins, and from the lowest neutral shapes among 120 relaxations in the learned potential PET-MAD and in another. r²SCAN+rVV10 relaxed the lowest few at each charge in the main cell of 162 sites at Γ, and HSE06, which has no dispersion here, relaxed the lowest few of those, and each charge's shape at the next. r²SCAN+rVV10 also tried HSE06's lowest. rev-vdW-DF2 relaxed only r²SCAN+rVV10's lowest, or failing that HSE06's. Each of these three functionals has its own lattice, which is held. Forces were brought under 0.025 eV/Å. The charges from −2 to +2 were tried. The screened hybrid is a single point on HSE06's structure. It is r²SCAN with a share of exact exchange that follows the sheet's calculated screening, from 18% at short range to 100% at long range. Spin–orbit coupling is only in the values that name it, which are single points with any moment along the normal. Each listed charge's lowest state in the main cell was tested by our DFT code's search for lower electronic states. A charged cell is corrected to a lone defect by our own form of the dielectric-slab correction (after Komsa and others, Phys. Rev. X 4, 031044), with r²SCAN+rVV10's static polarisabilities and the far atoms' potentials.", "lab_check_and_known_error": "This kind missed its lab check for levels, sites and ionisation energies, and passed it for the type of doping. The levels were measured by tunnelling in Mo and W dichalcogenides on substrates, while these sheets are free, and are themselves uncertain by 0.1 to 0.35 eV. With spin–orbit shifts added, HSE06's one-electron levels missed 21 measured depths by 0.30 eV on average (14% of the gap, against a mark of 10%), mostly by being shallower, and ordered 87% of clearly different pairs rightly. Its charge transition levels missed 12 by 0.29 eV (15%), the screened hybrid's by 0.27 (14%), and both ordered only 55% rightly. HSE06 had the measured type of doping in 24 of 26 cases, and the site, shape or spin in 10 of 14, some of them measured on thicker crystals, and two hosts' ionisation energies missed by 3% on average. Before doubtful measurements were set aside those were 25 of 29, 10 of 15 and, for three hosts, 6%. No formation energy was checked against a measurement. In r²SCAN+rVV10, and mostly in Mo and W dichalcogenides, a cell about twice as large moved formation energies and levels by 0.02 eV on average (under 1% of the mean energy or gap), though a shallow carrier's can move by 0.2. In that functional VASP repeated 49 formation energies to 0.02 eV on average (0.7% of their mean size), and 99 levels to under 0.01 eV (0.3% of the gap). In 59 cases from across this kind, a search with three times the starts found an HSE06 state that was over 0.1 eV lower (4% of a typical gap) at 10 of 195 charges, by up to 0.85 eV, though at none in a Mo or W dichalcogenide.", "definitions": "A defect counts as named while its guests stay near their sites and no other atom leaves its own by most of a bond. Other defects of the same atoms, such as swaps, weren't searched in full. Charge transition levels are thermodynamic, between the lowest shapes and spins found at each charge, and include the weakly screened energy of charging a sheet in vacuum. Of the band gaps, only the screened hybrid's and G₀W₀'s have that energy too, so a level just beyond another method's edge (a negative depth) can be inside a free sheet's gap. The screened hybrid's depths can be a few tenths of an eV too large, as its gap is mostly wider than G₀W₀'s and lacks spin–orbit coupling. A substrate or a dielectric would narrow the gap, and make donors and acceptors shallower. A carrier spreads over the cell if its mean weight on the outer half of the atoms is over 60% of that on all. A charge that is only such a carrier isn't counted, and a method that doesn't hold a charge has no value for its levels. A defect that is positive at mid-gap acts as a donor, and one that is negative as an acceptor, while a neutral one may still be a deep trap. There two charges are given where a level lies within 0.1 eV, and a neutral defect's spread carrier counts as given up. The screening length is 2π times the in-plane polarisability. One-electron levels are Kohn–Sham eigenvalues above that method's valence band, aligned by the far atoms with no charge correction. They're among the ten bands on either side of the last filled one, less those that spread over the cell. Without spin or spin–orbit coupling each holds two electrons. HSE06's solid reservoirs have r²SCAN+rVV10's cells, which are scaled to its own minimum unless they hold layers, chains or molecules. In a limit that is rich in one of the host's elements, the monolayer sets the other's, and no further compound is considered. A method in which the monolayer is unstable against its elements has no such limits. Heights count from the bent sheet, and nearest atoms are in Å from the defect's middle, with z along the normal. Moments are Hirshfeld's. A small v is a vacancy.", "notes": ["The bottom of this sheet's conduction band is a weakly bound state near the vacuum level, so depths from it are less sure.", "In HSE06 and r²SCAN+rVV10 neutral CH₃_N is metastable, since the same atoms are lower as another defect, which is described at the end. No barrier between them was calculated, and no other neutral value is of that form.", "CH₃_N(-1) bends or strains the whole cell, so its energy depends on the cell's size.", "CH₃_N(-2) bends or strains the whole cell, so its energy depends on the cell's size."], "host_values": {"lattice_constants_Å": {"HSE06": [2.495], "r²SCAN+rVV10": [2.499], "rev-vdW-DF2": [2.509]}, "bonds_in_HSE06_Å": {"B–N": [1.44]}, "band_gap_eV": {"HSE06": 5.67, "screened hybrid": 7.72, "r²SCAN+rVV10": 5.21, "rev-vdW-DF2": 4.36, "r²SCAN+rVV10 with spin–orbit coupling": 5.21, "G₀W₀ from r²SCAN, on HSE06's structure": 7.34}, "valence_band_from_the_vacuum_eV": {"HSE06": -6.57, "screened hybrid": -7.85, "r²SCAN+rVV10": -6.04, "rev-vdW-DF2": -5.97, "r²SCAN+rVV10 with spin–orbit coupling": -6.04}, "static_screening_length_in_r²SCAN+rVV10_Å": 8.6, "formation_energy_eV_per_formula_unit": {"HSE06": -2.67, "r²SCAN+rVV10": -2.69, "rev-vdW-DF2": -2.55}}, "formation_energy_when_neutral_eV": {"caution": "Some of these results are doubtful; see the notes after them.", "from graphite, H₂ gas and N₂ gas": {"HSE06": 3.42, "r²SCAN+rVV10": 3.48, "rev-vdW-DF2": 3.46}, "on the two limits": "They are lower bounds, since a guest's own compounds with the host's elements may form first, which can raise them by several eV.", "B-rich, with C from graphite and H from H₂ gas": {"HSE06": 0.75, "r²SCAN+rVV10": 0.79, "rev-vdW-DF2": 0.91}, "N-rich, with C from graphite and H from H₂ gas": {"HSE06": 3.42, "r²SCAN+rVV10": 3.48, "rev-vdW-DF2": 3.46}, "notes_on_the_results": {"caution": ["At the charge 0 the same atoms were 0.8 eV lower as another defect, in HSE06, which isn't counted. The defect bends or strains the whole cell, so its energies depend on the cell's size, and a substrate would change them."]}}, "charge_with_the_Fermi_level_at_mid_gap": {"HSE06": "0", "screened hybrid": "0", "r²SCAN+rVV10": "0", "rev-vdW-DF2": "0"}, "charges_stable_within_the_gap": {"HSE06": [0], "screened hybrid": [2, 0, -2]}, "charge_transition_levels": [{"transition": "(+2/+1)", "caution": "Some of these results are doubtful; see the notes after them.", "from_the_vacuum_eV": {"HSE06": -7.23, "screened hybrid": -7.29, "r²SCAN+rVV10": -7.53, "rev-vdW-DF2": -7.82, "r²SCAN+rVV10 with spin–orbit coupling": -7.53}, "above_the_valence_band_eV": {"HSE06": -0.67, "screened hybrid": 0.55, "r²SCAN+rVV10": -1.49, "rev-vdW-DF2": -1.85, "r²SCAN+rVV10 with spin–orbit coupling": -1.49}, "below_the_conduction_band_eV": {"HSE06": 6.33, "screened hybrid": 7.17, "r²SCAN+rVV10": 6.69, "rev-vdW-DF2": 6.21, "r²SCAN+rVV10 with spin–orbit coupling": 6.69}, "notes_on_the_results": {"caution": ["At the charge +1 the carrier is lower when spread over the cell in HSE06 and r²SCAN+rVV10, where a higher state that holds it is counted. In HSE06 the charge +1 is never the lowest (negative U)."]}}, {"transition": "(+1/0)", "caution": "Some of these results are doubtful; see the notes after them.", "from_the_vacuum_eV": {"HSE06": -7.4, "screened hybrid": -7.56, "r²SCAN+rVV10": -7.15, "rev-vdW-DF2": -7.07, "r²SCAN+rVV10 with spin–orbit coupling": -7.15}, "above_the_valence_band_eV": {"HSE06": -0.84, "screened hybrid": 0.29, "r²SCAN+rVV10": -1.1, "rev-vdW-DF2": -1.09, "r²SCAN+rVV10 with spin–orbit coupling": -1.1}, "below_the_conduction_band_eV": {"HSE06": 6.5, "screened hybrid": 7.43, "r²SCAN+rVV10": 6.31, "rev-vdW-DF2": 5.46, "r²SCAN+rVV10 with spin–orbit coupling": 6.31}, "notes_on_the_results": {"caution": ["At the charge +1 the carrier is lower when spread over the cell in HSE06 and r²SCAN+rVV10, where a higher state that holds it is counted. At the charge 0 the same atoms were 0.8 eV lower as another defect, in HSE06, which isn't counted. In HSE06 the charge +1 is never the lowest (negative U)."]}}, {"transition": "(0/-1)", "caution": "Some of these results are doubtful; see the notes after them.", "from_the_vacuum_eV": {"HSE06": -0.02, "screened hybrid": -0.11, "r²SCAN+rVV10": -0.18, "rev-vdW-DF2": -0.43, "r²SCAN+rVV10 with spin–orbit coupling": -0.18}, "above_the_valence_band_eV": {"HSE06": 6.55, "screened hybrid": 7.73, "r²SCAN+rVV10": 5.86, "rev-vdW-DF2": 5.54, "r²SCAN+rVV10 with spin–orbit coupling": 5.86}, "below_the_conduction_band_eV": {"HSE06": -0.88, "screened hybrid": -0.01, "r²SCAN+rVV10": -0.66, "rev-vdW-DF2": -1.18, "r²SCAN+rVV10 with spin–orbit coupling": -0.66}, "notes_on_the_results": {"caution": ["At the charge -1 the carrier is lower when spread over the cell in HSE06, where a higher state that holds it is counted. At the charge 0 the same atoms were 0.8 eV lower as another defect, in HSE06, which isn't counted. In HSE06 the charge -1 is never the lowest (negative U)."]}}, {"transition": "(-1/-2)", "caution": "Some of these results are doubtful; see the notes after them.", "from_the_vacuum_eV": {"HSE06": -1.4, "screened hybrid": -1.29, "r²SCAN+rVV10": -1.29, "rev-vdW-DF2": -1.66, "r²SCAN+rVV10 with spin–orbit coupling": -1.29}, "above_the_valence_band_eV": {"HSE06": 5.17, "screened hybrid": 6.56, "r²SCAN+rVV10": 4.75, "rev-vdW-DF2": 4.31, "r²SCAN+rVV10 with spin–orbit coupling": 4.75}, "below_the_conduction_band_eV": {"HSE06": 0.5, "screened hybrid": 1.16, "r²SCAN+rVV10": 0.45, "rev-vdW-DF2": 0.05, "r²SCAN+rVV10 with spin–orbit coupling": 0.45}, "notes_on_the_results": {"caution": ["At the charge -1 the carrier is lower when spread over the cell in HSE06, where a higher state that holds it is counted. In HSE06 the charge -1 is never the lowest (negative U)."]}}, {"transition": "(+2/0)", "caution": "Some of these results are doubtful; see the notes after them.", "from_the_vacuum_eV": {"HSE06": -7.32, "screened hybrid": -7.43, "r²SCAN+rVV10": -7.34, "rev-vdW-DF2": -7.44, "r²SCAN+rVV10 with spin–orbit coupling": -7.34}, "above_the_valence_band_eV": {"HSE06": -0.75, "screened hybrid": 0.42, "r²SCAN+rVV10": -1.3, "rev-vdW-DF2": -1.47, "r²SCAN+rVV10 with spin–orbit coupling": -1.3}, "below_the_conduction_band_eV": {"HSE06": 6.42, "screened hybrid": 7.3, "r²SCAN+rVV10": 6.5, "rev-vdW-DF2": 5.83, "r²SCAN+rVV10 with spin–orbit coupling": 6.5}, "notes_on_the_results": {"caution": ["At the charge 0 the same atoms were 0.8 eV lower as another defect, in HSE06, which isn't counted."]}}, {"transition": "(0/-2)", "caution": "Some of these results are doubtful; see the notes after them.", "from_the_vacuum_eV": {"HSE06": -0.71, "screened hybrid": -0.7, "r²SCAN+rVV10": -0.73, "rev-vdW-DF2": -1.04, "r²SCAN+rVV10 with spin–orbit coupling": -0.73}, "above_the_valence_band_eV": {"HSE06": 5.86, "screened hybrid": 7.15, "r²SCAN+rVV10": 5.31, "rev-vdW-DF2": 4.93, "r²SCAN+rVV10 with spin–orbit coupling": 5.31}, "below_the_conduction_band_eV": {"HSE06": -0.19, "screened hybrid": 0.57, "r²SCAN+rVV10": -0.1, "rev-vdW-DF2": -0.57, "r²SCAN+rVV10 with spin–orbit coupling": -0.1}, "notes_on_the_results": {"caution": ["At the charge 0 the same atoms were 0.8 eV lower as another defect, in HSE06, which isn't counted."]}}], "agreement_of_the_methods": "HSE06, r²SCAN+rVV10 and rev-vdW-DF2 agree on the sign of the formation energy from the elements, and span 0.06 eV, or 2% of the largest. HSE06, screened hybrid, r²SCAN+rVV10 and rev-vdW-DF2 agree on its charge at mid-gap. From the vacuum, the 4 functionals' (+2/+1) levels span 0.59 eV, or 10% of HSE06's gap. From the vacuum, the 4 functionals' (+1/0) levels span 0.49 eV, or 9% of HSE06's gap. From the vacuum, the 4 functionals' (0/-1) levels span 0.41 eV, or 7% of HSE06's gap. From the vacuum, the 4 functionals' (-1/-2) levels span 0.37 eV, or 7% of HSE06's gap. From the vacuum, the 4 functionals' (+2/0) levels span 0.12 eV, or 2% of HSE06's gap. From the vacuum, the 4 functionals' (0/-2) levels span 0.34 eV, or 6% of HSE06's gap.", "states": [{"charge": 2, "method": "HSE06", "net_spin_μB": 0, "structure": "One C lies 0.75 Å along the normal and 0.19 Å sideways from a site of N, with 2 H at 1.11 and 1.13 Å and 3 B at 1.56, 1.61 and 1.88 Å. One H lies 1.74 Å along the normal and 0.79 Å sideways from a site of N, with 1 C at 1.11 Å. One H lies 1.26 Å from the sheet's middle plane, in line with a site of N along the normal, with 1 N at 1.03 Å. One H lies 1.38 Å along the normal and 0.72 Å sideways from a site of N, with 1 C at 1.13 Å. The sheet bends by 0.4 Å across the cell.", "Bader_charges_e": ["C -1.49", "H +0.17", "H +0.44", "H -0.02"], "one_electron_levels_in_the_gap_eV": {"HSE06": ["3.12: empty, 58% on B, 19% on H, 18% on N, 6% on C", "3.67: empty, 58% on B, 21% on H, 18% on N", "4.10: empty, 52% on B, 22% on H, 21% on N, 5% on C", "4.63: empty, 48% on B, 27% on H, 22% on N", "4.82: empty, 68% on B, 23% on N, 8% on H", "5.05: empty, 61% on B, 24% on N, 14% on H", "5.33: empty, 44% on B, 29% on H, 25% on N", "5.44: empty, 62% on B, 25% on N, 12% on H", "5.62: empty, 61% on B, 27% on N, 11% on H", "5.66: empty, 69% on B, 27% on N"], "r²SCAN+rVV10 with spin–orbit coupling": ["2.38 (×2): empty", "2.98 (×2): empty", "3.41 (×2): empty", "3.98 (×2): empty", "4.07 (×2): empty", "4.37 (×2): empty", "4.65 (×2): empty", "4.74 (×2): empty", "4.93 (×4): empty"]}, "charge_correction_eV": 3.64, "nearest_atoms": ["C 0.35 -0.08 1.10", "H -0.16 -0.42 2.02", "H -1.80 0.08 -1.14", "H 1.09 0.43 1.78", "N -1.95 0.00 -0.12", "B 1.93 0.80 0.59", "B -0.77 0.79 0.43", "B 0.53 -1.56 0.51", "B -3.30 0.75 0.01", "B -1.97 -1.53 0.09", "N 1.77 2.16 0.41", "N 3.03 -0.02 0.47", "N -0.72 -2.20 0.22", "N -0.74 2.17 0.28", "N 1.77 -2.20 0.40", "N -3.23 2.16 0.05", "N -4.47 -0.01 0.01", "N -3.21 -2.18 0.04", "B 0.52 2.91 0.33", "B 3.04 -1.49 0.42"]}, {"charge": 1, "method": "HSE06", "net_spin_μB": 1, "structure": "One C lies 0.57 Å along the normal from a site of N, with 1 H at 1.11 Å and 3 B at 1.56 (×2) and 1.58 Å. One H lies 1.70 Å from the sheet's middle plane, leaning from its nearest atom, with 1 B at 1.27 Å. One H lies 1.22 Å from the sheet's middle plane, leaning from its nearest atom, with 1 N at 1.02 Å. One H lies 1.64 Å along the normal and 0.32 Å sideways from a site of N, with 1 C at 1.11 Å. The sheet bends by 0.4 Å across the cell.", "largest_moments_μB": ["N 0.32", "H 0.20", "B 0.11", "C 0.08"], "Bader_charges_e": ["C -1.93", "H -0.35", "H +0.41", "H +0.05"], "one_electron_levels_in_the_gap_eV": {"HSE06": ["4.89: up, empty, 59% on B, 20% on H, 20% on N", "5.32: up, empty, 66% on B, 23% on N, 10% on H", "5.52: up, empty, 51% on B, 29% on N, 19% on H", "5.66: up, empty, 65% on B, 23% on N, 10% on H", "0.56: down, empty, 46% on N, 27% on H, 20% on B, 7% on C", "4.92: down, empty, 60% on B, 20% on N, 19% on H", "5.35: down, empty, 64% on B, 24% on N, 11% on H", "5.54: down, empty, 54% on B, 29% on N, 17% on H"], "r²SCAN+rVV10 with spin–orbit coupling": ["0.05: empty", "4.58 (×2): empty", "4.99 (×2): empty", "5.20 (×2): empty"]}, "charge_correction_eV": 0.9, "nearest_atoms": ["C 0.92 -0.23 0.96", "H -0.85 0.69 1.99", "H -1.22 -0.05 -1.00", "H 1.15 -0.41 2.03", "N -1.55 -0.18 -0.04", "B -0.42 0.58 0.80", "B 0.91 -1.70 0.45", "B 2.20 0.55 0.55", "B -1.58 -1.70 0.13", "B -2.88 0.55 0.02", "N -0.35 1.99 0.38", "N -0.34 -2.39 0.22", "N 2.16 -2.38 0.29", "N 3.42 -0.19 0.37", "N 2.17 1.98 0.39", "N -2.84 1.97 0.04", "B -1.60 2.71 0.14", "B 3.41 -1.64 0.30", "B 0.93 2.71 0.37"], "next_states_found": [{"higher_by_eV": {"HSE06": 0.81}, "net_spin_μB": 1, "structure": "One C lies 1.22 Å along the normal and 0.35 Å sideways from a site of N, with 2 H at 1.09 and 1.11 Å and 2 B at 1.56 and 1.60 Å. From it, that site's other neighbours are 1 B at 2.52 Å. One H lies 2.06 Å along the normal and 1.05 Å sideways from a site of N, with 1 C at 1.11 Å. One H lies 1.25 Å from the sheet's middle plane, in line with a site of N along the normal, with 1 N at 1.03 Å. One H lies 1.75 Å along the normal and 0.66 Å sideways from a site of N, with 1 C at 1.09 Å. The sheet bends by 0.3 Å across the cell."}]}, {"charge": 0, "method": "HSE06", "net_spin_μB": 0, "structure": "One C lies 1.15 Å along the normal and 0.17 Å sideways from a site of N, with 2 H at 1.10 Å and 2 B at 1.58 Å. From it, that site's other neighbours are 1 B at 2.57 Å. One H lies 2.02 Å along the normal and 0.71 Å sideways from a site of N, with 1 C at 1.10 Å. One H lies 1.63 Å along the normal and 0.88 Å sideways from a site of N, with 1 C at 1.09 Å. One H lies 1.21 Å along the normal and 0.47 Å sideways from a site of N, with 1 B at 1.20 Å. The sheet bends by 0.5 Å across the cell.", "Bader_charges_e": ["C -1.34", "H +0.02", "H -0.01", "H -0.65"], "one_electron_levels_in_the_gap_eV": {"HSE06": [], "r²SCAN+rVV10 with spin–orbit coupling": ["4.99 (×2): empty", "5.07 (×2): empty"]}, "nearest_atoms": ["C -0.23 -0.14 1.36", "H -0.70 -0.40 2.32", "H 0.68 0.40 1.60", "H 0.33 0.19 -1.15", "B 1.24 0.71 -0.57", "B -0.08 -1.53 0.63", "B -1.37 0.69 0.63", "N 2.42 -0.05 -0.28", "N 1.17 2.12 -0.28", "N 1.16 -2.18 0.25", "N -1.31 2.09 0.25", "N -2.59 -0.04 0.42", "N -1.33 -2.23 0.43", "B -0.08 2.81 -0.02", "B 2.40 -1.47 -0.02", "B -2.58 -1.49 0.40"], "next_states_found": [{"higher_by_eV": {"HSE06": 0.52}, "net_spin_μB": 0, "structure": "One C lies 0.59 Å along the normal from a site of N, with 1 H at 1.11 Å and 3 B at 1.56 (×2) and 1.60 Å. One H lies 1.75 Å from the sheet's middle plane, leaning from its nearest atom, with 1 B at 1.22 Å. One H lies 1.23 Å from the sheet's middle plane, leaning from its nearest atom, with 1 N at 1.02 Å. One H lies 1.65 Å along the normal and 0.35 Å sideways from a site of N, with 1 C at 1.11 Å. The sheet bends by 0.5 Å across the cell."}, {"higher_by_eV": {"HSE06": 1.24}, "net_spin_μB": 0, "structure": "One C lies 0.35 Å along the normal from a site of N, with 2 H at 1.08 and 1.14 Å and 2 B at 1.53 Å. From it, that site's other neighbours are 1 B at 2.04 Å. One H lies 1.22 Å along the normal and 0.84 Å sideways from a site of N, with 1 C at 1.08 Å. One H lies 0.70 Å along the normal and 0.24 Å sideways from a site of N, with 1 C at 1.14 Å. One H lies 1.74 Å along the normal and 1.24 Å sideways from a site of N, with 1 B at 1.22 Å. The sheet bends by 0.6 Å across the cell."}]}, {"charge": -1, "method": "HSE06", "net_spin_μB": 1, "structure": "One B lies 0.98 Å along the normal and 0.17 Å sideways from a site of B, with 2 H at 1.23 Å and 2 N at 1.56 Å. One C lies 0.81 Å along the normal and 0.07 Å sideways from a site of N, with 1 H at 1.08 Å and 2 B at 1.53 Å. One H lies 1.47 Å along the normal and 0.52 Å sideways from a site of B, with 1 C at 1.08 Å. One H lies 1.34 Å along the normal and 0.39 Å sideways from a site of N, with 1 B at 1.23 Å. One H lies 2.08 Å along the normal and 0.60 Å sideways from a site of B, with 1 B at 1.24 Å. Those two sites are 1.43 Å apart. The sheet bends by 0.6 Å across the cell.", "largest_moments_μB": ["C 0.56", "B 0.08", "B 0.08"], "Bader_charges_e": ["B +2.03", "C -1.46", "H +0.04", "H -0.61", "H -0.64"], "one_electron_levels_in_the_gap_eV": {"HSE06": ["0.23: up, filled, 81% on N, 14% on B", "0.82: up, filled, 79% on N, 19% on B", "1.51: up, filled, 53% on N, 19% on H, 16% on B, 12% on C", "1.74: up, filled, 37% on H, 35% on C, 20% on B, 9% on N", "0.08: down, filled, 84% on N, 16% on B", "0.29: down, filled, 75% on N, 15% on B, 9% on H", "0.85: down, filled, 79% on N, 19% on B", "1.64: down, filled, 43% on N, 37% on H, 18% on B", "4.33: down, empty, 40% on C, 32% on B, 16% on H, 12% on N"], "r²SCAN+rVV10 with spin–orbit coupling": ["0.10 (×2): filled", "0.24: filled", "0.29: filled", "0.88 (×2): filled", "1.47: filled", "1.62: filled", "1.65: filled", "3.52: empty"]}, "charge_correction_eV": 0.94, "nearest_atoms": ["B 0.61 0.35 1.20", "C -0.84 -0.48 -0.95", "H 0.01 0.01 -1.40", "H -0.44 -0.26 1.29", "H 0.98 0.56 2.36", "B -2.05 0.30 -0.44", "B -0.77 -1.92 -0.45", "N 1.73 -0.48 0.49", "N 0.45 1.74 0.50", "B -0.75 2.40 0.16", "B 1.70 -1.85 0.14", "B 1.68 2.43 0.38", "B 2.94 0.25 0.37", "N -2.02 1.71 -0.11", "N 0.46 -2.60 -0.12", "N -3.29 -0.44 -0.30", "N -2.03 -2.63 -0.30", "N 2.95 1.71 0.41", "B -3.27 -1.89 -0.28"], "next_states_found": [{"higher_by_eV": {"HSE06": 0.16}, "net_spin_μB": 1, "structure": "One C lies 0.66 Å along the normal and 0.09 Å sideways from a site of N, with 1 H at 1.10 Å and 3 B at 1.56 and 1.64 (×2) Å. One H lies 1.74 Å from the sheet's middle plane, in line with a site of B along the normal, with 1 B at 1.31 Å. One H lies 1.83 Å from the sheet's middle plane, leaning from its nearest atom, with 1 B at 1.24 Å. One H lies 1.73 Å along the normal and 0.48 Å sideways from a site of N, with 1 C at 1.10 Å. The sheet bends by 0.8 Å across the cell."}]}, {"charge": -2, "method": "HSE06", "net_spin_μB": 0, "structure": "One C lies 0.64 Å along the normal and 0.06 Å sideways from a site of N, with 1 H at 1.11 Å and 3 B at 1.53 and 1.62 (×2) Å. One H lies 1.83 Å from the sheet's middle plane, leaning from its nearest atom, with 1 B at 1.25 Å. One H lies 1.83 Å from the sheet's middle plane, leaning from its nearest atom, with 1 B at 1.25 Å. One H lies 1.73 Å along the normal and 0.48 Å sideways from a site of N, with 1 C at 1.11 Å. The sheet bends by 1.0 Å across the cell.", "Bader_charges_e": ["C -1.89", "H -0.67", "H -0.67", "H -0.04"], "one_electron_levels_in_the_gap_eV": {"HSE06": ["0.10: filled, 76% on N, 19% on B", "0.15: filled, 76% on N, 17% on B", "0.20: filled, 81% on N, 19% on B", "0.62: filled, 52% on N, 27% on B, 14% on C, 7% on H", "0.70: filled, 63% on N, 17% on B, 11% on H, 9% on C", "1.16: filled, 54% on N, 26% on B, 15% on C, 5% on H", "1.30: filled, 59% on N, 26% on B, 12% on C", "1.63: filled, 66% on N, 23% on B, 8% on C", "2.32: filled, 42% on H, 27% on N, 23% on B, 8% on C", "2.80: filled, 37% on N, 29% on H, 22% on B, 12% on C"], "r²SCAN+rVV10 with spin–orbit coupling": ["0.13 (×2): filled", "0.18 (×2): filled", "0.22 (×2): filled", "0.67 (×2): filled", "0.73 (×2): filled", "1.20 (×2): filled", "1.35 (×2): filled", "1.65 (×2): filled", "2.28 (×2): filled", "2.74 (×2): filled"]}, "charge_correction_eV": 3.72, "nearest_atoms": ["C 0.00 -0.43 1.52", "H 1.81 0.64 2.62", "H -1.81 0.64 2.62", "H 0.00 -0.85 2.55", "B -1.38 0.41 1.46", "B 1.38 0.41 1.46", "B 0.00 -1.80 0.83", "N -1.26 1.82 0.78", "N 1.26 1.82 0.78", "N -2.55 -0.38 0.75", "N 2.55 -0.38 0.76", "N 1.25 -2.54 0.56", "N -1.25 -2.54 0.56", "B -3.73 0.33 0.52", "B 3.73 0.33 0.52", "B -2.46 2.50 0.53", "B 2.46 2.50 0.53", "B 0.00 2.48 0.63", "B 2.49 -1.77 0.55", "B -2.49 -1.77 0.54"], "next_states_found": [{"higher_by_eV": {"HSE06": 0.82}, "net_spin_μB": 0, "structure": "One B lies 1.08 Å along the normal and 0.19 Å sideways from a site of B, with 2 H at 1.21 and 1.25 Å and 2 N at 1.57 Å. One C lies 0.94 Å along the normal and 0.08 Å sideways from a site of N, with 1 H at 1.08 Å and 2 B at 1.48 Å. One H lies 1.37 Å along the normal and 0.45 Å sideways from a site of B, with 1 C at 1.08 Å. One H lies 1.60 Å along the normal and 0.44 Å sideways from a site of N, with 1 B at 1.21 Å. One H lies 2.10 Å along the normal and 0.76 Å sideways from a site of B, with 1 B at 1.25 Å. Those two sites are 1.44 Å apart. The sheet bends by 0.7 Å across the cell."}]}], "lowest_neutral_shapes_of_the_search": [{"method": "r²SCAN+rVV10, roughly, in the small cell", "above_the_lowest_eV": 0.0, "net_spin_μB": 0, "structure": "One C lies 1.15 Å along the normal and 0.19 Å sideways from a site of N, with 2 H at 1.10 Å and 2 B at 1.58 Å. From it, that site's other neighbours are 1 B at 2.58 Å. One H lies 2.01 Å along the normal and 0.74 Å sideways from a site of N, with 1 C at 1.10 Å. One H lies 1.63 Å along the normal and 0.87 Å sideways from a site of N, with 1 C at 1.09 Å. One H lies 1.22 Å along the normal and 0.50 Å sideways from a site of N, with 1 B at 1.20 Å. The sheet bends by 0.4 Å across the cell."}, {"method": "r²SCAN+rVV10, roughly, in the small cell", "above_the_lowest_eV": 0.61, "net_spin_μB": 0, "structure": "One C lies 0.58 Å along the normal from a site of N, with 1 H at 1.11 Å and 3 B at 1.56 (×2) and 1.60 Å. One H lies 1.75 Å from the sheet's middle plane, leaning from its nearest atom, with 1 B at 1.22 Å. One H lies 1.24 Å from the sheet's middle plane, leaning from its nearest atom, with 1 N at 1.02 Å. One H lies 1.65 Å along the normal and 0.38 Å sideways from a site of N, with 1 C at 1.11 Å. The sheet bends by 0.3 Å across the cell."}, {"method": "r²SCAN+rVV10, roughly, in the small cell", "above_the_lowest_eV": 1.27, "net_spin_μB": 0, "structure": "One B lies 0.86 Å along the normal and 0.50 Å sideways from a site of B, with 1 H at 1.22 Å and 2 N at 1.47 Å. One C lies 0.92 Å along the normal and 0.34 Å sideways from a site of N, with 2 H at 1.11 Å and 2 B at 1.56 Å. One H lies 2.07 Å along the normal and 0.72 Å sideways from a site of B, with 1 B at 1.22 Å. One H lies 1.87 Å along the normal and 0.99 Å sideways from a site of N, with 1 C at 1.11 Å. One H lies 1.48 Å along the normal and 0.60 Å sideways from a site of N, with 1 C at 1.11 Å. Those two sites are 1.44 Å apart. The sheet bends by 0.4 Å across the cell."}, {"method": "r²SCAN+rVV10, roughly, in the small cell", "above_the_lowest_eV": 1.28, "net_spin_μB": 0, "structure": "One C lies 0.47 Å along the normal from a site of N, with 2 H at 1.08 and 1.14 Å and 2 B at 1.53 Å. From it, that site's other neighbours are 1 B at 2.12 Å. One H lies 1.31 Å along the normal and 0.86 Å sideways from a site of N, with 1 C at 1.08 Å. One H lies 0.58 Å along the normal and 0.23 Å sideways from a site of N, with 1 C at 1.14 Å. One H lies 1.72 Å along the normal and 1.15 Å sideways from a site of N, with 1 B at 1.22 Å. The sheet bends by 0.6 Å across the cell."}], "the_same_neutral_atoms_as_another_defect": {"lower_by_eV": {"HSE06": 0.78, "r²SCAN+rVV10": 0.71}, "method": "HSE06", "net_spin_μB": 0, "structure": "One C lies 0.48 Å along the normal from a site of N, with 1 H at 1.11 Å and 3 B at 1.54 Å. One H lies 1.59 Å along the normal from a site of N, with 1 C at 1.11 Å. One H lies 3.84 Å from the sheet's middle plane, leaning from its nearest atom, with 1 H at 0.75 Å. One H lies 3.20 Å from the sheet's middle plane, leaning from its nearest atom, with 1 H at 0.75 Å. No covalent bond's length joins the H₂ to the sheet. The sheet bends by 0.4 Å across the cell."}, "run_times": ["r²SCAN+rVV10 single point in our DFT code (50 atoms): 9 s on 4 vCPUs (AMD EPYC).", "r²SCAN+rVV10 rough relaxations of the search, up to eight in turn, in our DFT code, 16 runs (53 atoms): 23 to 1,818 s each on 4 vCPUs (AMD EPYC, Intel Xeon).", "relaxations with a learned potential, and not DFT (53 atoms): 31 s on one shared H100.", "relaxations with the learned potential PET-MAD, and not DFT (53 atoms): 552 s on 16 vCPUs (AMD EPYC).", "r²SCAN+rVV10 single point in our DFT code, 7 runs (162 to 165 atoms): 28 to 69 s each on 16 vCPUs (AMD EPYC, Intel Xeon).", "r²SCAN+rVV10 relaxation in our DFT code, 9 runs (165 atoms): 52 to 203 s each on 16 vCPUs (AMD EPYC).", "HSE06 single point in our DFT code (162 atoms): 16 s on one H200.", "HSE06 relaxation in our DFT code, 3 runs (165 atoms): 14 to 49 s each on one H100.", "HSE06 relaxation in our DFT code, 9 runs (165 atoms): 17 to 44 s each on one H200.", "HSE06 relaxation in our DFT code, 3 runs (165 atoms): 172 to 3,370 s each on 16 vCPUs (AMD EPYC, Intel Xeon).", "r²SCAN+rVV10 search for a lower electronic state in our DFT code, 6 runs (165 atoms): 70 to 146 s each on 16 vCPUs (AMD EPYC).", "HSE06 search for a lower electronic state in our DFT code (165 atoms): 35 s on one H100.", "HSE06 search for a lower electronic state in our DFT code, 4 runs (165 atoms): 28 to 36 s each on one H200.", "screened hybrid single point in our DFT code (162 atoms): 33 s on one H200.", "screened hybrid single point with a search for a lower electronic state in our DFT code, 4 runs (165 atoms): 41 to 112 s each on one H200.", "rev-vdW-DF2 single point in our DFT code (162 atoms): 27 s on 16 vCPUs (AMD EPYC).", "rev-vdW-DF2 relaxation with a search for a lower electronic state in our DFT code, 5 runs (165 atoms): 89 to 241 s each on 16 vCPUs (AMD EPYC, Intel Xeon).", "r²SCAN+rVV10 spin–orbit single point in our DFT code (162 atoms): 14 s on one H200.", "r²SCAN+rVV10 spin–orbit single point with a search for a lower electronic state in our DFT code, 3 runs (165 atoms): 10 to 26 s each on one H200.", "r²SCAN+rVV10 spin–orbit single point with a search for a lower electronic state in our DFT code (165 atoms): 23 s on one H100.", "HSE06 search for a lower electronic state in our DFT code (165 atoms): 1,183 s on 32 vCPUs (Intel Xeon).", "screened hybrid single point with a search for a lower electronic state in our DFT code (165 atoms): 1,954 s on 32 vCPUs (Intel Xeon).", "r²SCAN+rVV10 spin–orbit single point with a search for a lower electronic state in our DFT code (165 atoms): 65 s on 32 vCPUs (AMD EPYC)."]}